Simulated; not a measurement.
{"formula": "TaRu5", "space_group": "P-62m", "property": "orbital make-up of the electronic states", "method": {"name": "r²SCAN, with Löwdin's projections of the states", "program": "our DFT code", "known_error": "In our tests on 61 crystals, our DFT code and VASP agreed within 0.05 eV on a centre and 1 point on a share nine times in ten, but another choice of orbitals often changes a share by 10 to 60% of itself, and typically moves a centre by 0.1 eV, or by 0.3 for an early metal's d and 0.7 for a metal's p."}, "notes": ["Our DFT code projects the states on free atoms' orbitals, made orthogonal by Löwdin's method, and our own script averages over energy, so counts and shares are approximate.", "A shell's centre is the mean energy of the middle 80% of its filled states, over all its element's atoms, and its marks are the means around their 10% and 90% points. Its count includes its share of the bonds, so a formally empty shell has one too.", "Energies are from the Fermi level, and states are counted down to −12 eV, or −17 for Ta 5d. A shell may have gaps between its marks, so its centre is a mean and needn't be a level. Weight in a distant band can pull a mark far out, and the centre too.", "Densities of states are of both spins, and are converged to about 5%, except beside narrow peaks and in dips. Those at the Fermi level are averaged over about 0.1 eV, so beside a steep edge they take in its tail.", "The rest of the states lies in shells that aren't named, such as most elements' outer s, or in no orbital, as between the atoms. Most metals' empty p shells aren't projected on, so their neighbours' counts and shares take in part of that weight.", "These states are calculated without spin–orbit coupling, which would split Ta 5d."], "structure": {"cell": {"a": 4.756, "c": 4.347}, "sites": [["Ta", "1a", 0, 0, 0], ["Ru", "2c", "1/3", "2/3", 0], ["Ru", "3g", 0.3466, 0, 0.5]], "relaxed_in": "r²SCAN", "starting_structure": "a calculated one from the Alexandria database"}, "values": {"filled_shells": {"Ta 5d": {"electrons_per_atom": 3.8, "centre_eV": -2.73, "lower_mark_eV": -5.3, "upper_mark_eV": -0.5}, "Ru 4d": {"electrons_per_atom": 7.2, "centre_eV": -2.86, "lower_mark_eV": -5.2, "upper_mark_eV": -0.7}}, "states_at_the_fermi_level_per_eV_per_atom": 1.07, "mean_states_per_eV_per_atom_in_ranges_from_the_fermi_level": {"−1.5 to 0 eV": 1.24, "−0.3 to 0 eV": 1.17, "0 to 0.3 eV": 0.8, "0 to 1.5 eV": 0.82}, "shares_at_the_fermi_level_percent": {"Ru 4d": 80, "Ta 5d": 11, "the rest": 9}, "states_at_the_fermi_level_per_eV_per_atom_of_its_element": {"Ta 5d": 0.68, "Ru 4d": 1.03}}, "ground_state": {"method": "r²SCAN", "program": "our DFT code", "energy_above_hull_meV_per_atom": 75, "magnetic_order": "none"}, "notes_on_the_results": {"notes": ["Within 1.5 eV of the Fermi level the density of states, per eV and atom and averaged over about 0.1 eV, is highest (1.71) at −1.20 eV. It stays above half of that from −2.78 to +0.13 eV, which reaches beyond those 1.5 eV. Within 1.5 eV of the Fermi level it is lowest (0.58) at +0.50 eV."]}, "run_times": {"this_property": ["Our DFT code, r²SCAN single point with density of states (6 atoms, 648 k-points, 3,840-point k-mesh for the density of states): 84 s on 4 vCPUs (Intel Xeon)."]}}